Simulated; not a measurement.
{"formula": "PbEu3I8", "space_group": "P3m1", "property": "electric field gradients and quadrupole couplings", "method": {"name": "r²SCAN+rVV10", "program": "dft", "known_error": "In our tests on 74 crystals, none a known magnet or with a U, 83 quadrupole couplings lay typically 10% from the measured ones, but small ones can be far off, and in four salts with nearly degenerate d orbitals Fe's Mössbauer splittings were mostly 1.6 to 3 times too large."}, "notes": ["The gradients are for atoms at rest. Vzz is the tensor's principal value of largest size. A coupling is the size of eQVzz/h, for the isotope's tabulated quadrupole moment Q (Stone, IAEA, INDC(NDS)-0833, 2021). A site's number counts its element's sites in the structure's order.", "Spin–orbit coupling is left out, which can move the gradients at and beside Pb, Eu and I. In our tests it moved some heavy elements' by next to nothing, and Bi's in Bi₂Se₃ by over half.", "We haven't compared a gradient at Eu with measurement, so the known error doesn't cover it.", "We haven't compared a gradient at Pb with measurement, so the known error doesn't cover it.", "The gradients are those of the magnetic state, whose order, uneven filling of the orbitals or slight distortion can give a site a gradient or an asymmetry that the structure's symmetry forbids. Where it makes a site's atoms differ, the largest is given. An NQR line leaves out the hyperfine field of that order, which would split it.", "The remaining notes are on the crystal's structure and ground state.", "r²SCAN can make the volume of a compound of divalent Eu 5% too small.", "r²SCAN puts europium's filled 4f states too high, so the real gap may be much wider than r²SCAN's.", "With spin–orbit coupling a gap in r²SCAN+rVV10 is usually too narrow, so it needn't be nearer the real one than the gap without.", "r²SCAN+rVV10 can choose the wrong magnetic order, or give one to a crystal that really has none."], "caution": "The crystal's structure or ground state is in some doubt; see the notes after the results.", "structure": {"cell": {"a": 4.623, "c": 28.025}, "sites": [["Pb", "1a", 0, 0, 0], ["Eu", "1a", 0, 0, 0.2494], ["Eu", "1b", "1/3", "2/3", 0.5], ["Eu", "1b", "1/3", "2/3", 0.7502], ["I", "1a", 0, 0, 0.4348], ["I", "1a", 0, 0, 0.6849], ["I", "1b", "1/3", "2/3", 0.1842], ["I", "1b", "1/3", "2/3", 0.9341], ["I", "1c", "2/3", "1/3", 0.0658], ["I", "1c", "2/3", "1/3", 0.3146], ["I", "1c", "2/3", "1/3", 0.5652], ["I", "1c", "2/3", "1/3", 0.8154]], "relaxed_in": "r²SCAN+rVV10", "starting_structure": "a calculated one from the Open Quantum Materials Database"}, "values": {"sites": {"Pb": {"Vzz_1e21_V_per_m2": 2.38, "asymmetry": 0.0}, "Eu1": {"Vzz_1e21_V_per_m2": 1.08, "asymmetry": 0.0, "isotope": "151Eu", "quadrupole_coupling_size_MHz": 23.5, "highest_NQR_line_MHz": 7.06}, "Eu2": {"Vzz_1e21_V_per_m2": 1.03, "asymmetry": 0.0, "isotope": "151Eu", "quadrupole_coupling_size_MHz": 22.6, "highest_NQR_line_MHz": 6.77}, "Eu3": {"Vzz_1e21_V_per_m2": 1.09, "asymmetry": 0.0, "isotope": "151Eu", "quadrupole_coupling_size_MHz": 23.7, "highest_NQR_line_MHz": 7.12}, "I1": {"Vzz_1e21_V_per_m2": -1.11, "asymmetry": 0.0, "Vzz_axis": "along c", "isotope": "127I", "quadrupole_coupling_size_MHz": 18.5, "highest_NQR_line_MHz": 5.54}, "I2": {"Vzz_1e21_V_per_m2": -1.23, "asymmetry": 0.0, "Vzz_axis": "along c", "isotope": "127I", "quadrupole_coupling_size_MHz": 20.4, "highest_NQR_line_MHz": 6.12}, "I3": {"Vzz_1e21_V_per_m2": -1.18, "asymmetry": 0.0, "Vzz_axis": "along c", "isotope": "127I", "quadrupole_coupling_size_MHz": 19.6, "highest_NQR_line_MHz": 5.88}, "I4": {"Vzz_1e21_V_per_m2": -1.06, "asymmetry": 0.0, "Vzz_axis": "along c", "isotope": "127I", "quadrupole_coupling_size_MHz": 17.7, "highest_NQR_line_MHz": 5.3}, "I5": {"Vzz_1e21_V_per_m2": -1.22, "asymmetry": 0.0, "Vzz_axis": "along c", "isotope": "127I", "quadrupole_coupling_size_MHz": 20.3, "highest_NQR_line_MHz": 6.08}, "I6": {"Vzz_1e21_V_per_m2": -1.21, "asymmetry": 0.0, "Vzz_axis": "along c", "isotope": "127I", "quadrupole_coupling_size_MHz": 20.2, "highest_NQR_line_MHz": 6.05}, "I7": {"Vzz_1e21_V_per_m2": -1.23, "asymmetry": 0.0, "Vzz_axis": "along c", "isotope": "127I", "quadrupole_coupling_size_MHz": 20.5, "highest_NQR_line_MHz": 6.14}, "I8": {"Vzz_1e21_V_per_m2": -1.19, "asymmetry": 0.0, "Vzz_axis": "along c", "isotope": "127I", "quadrupole_coupling_size_MHz": 19.7, "highest_NQR_line_MHz": 5.91}}}, "ground_state": {"method": "r²SCAN+rVV10", "program": "dft", "energy_above_hull_meV_per_atom": 8, "magnetic_order": "ferromagnetic", "kind_of_order_is_decided_in_this_method": false}, "notes_on_the_results": {"notes": ["By Löwdin's projections, I2's p orbital along the axis of Vzz holds 1.78 electrons, and the two across it 1.76 each on average; I5's p orbital along the axis of Vzz holds 1.77 electrons, and the two across it 1.75 each on average; I7's p orbital along the axis of Vzz holds 1.78 electrons, and the two across it 1.76 each on average. These counts move charge from anions to cations, so they compare only between sites with like neighbours, and to about 0.03 electron. In our tests an imbalance of under 0.2 electron followed the gradient poorly.", "The remaining notes are on the crystal's structure and ground state.", "The magnetic order is undecided, since the lowest states are too close to rank with confidence."]}, "run_times": {"this_property": ["r²SCAN+rVV10 single point with electric field gradients (12 atoms, 128 k-points, spin-polarised): 64 s on 16 vCPUs (Intel Xeon).", "r²SCAN+rVV10 single point (12 atoms, 128 k-points, spin-polarised): 2.1 min on 16 vCPUs (Intel Xeon).", "Together these used 50 vCPU-minutes."]}}